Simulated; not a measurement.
{"formula": "Ti2GeC", "space_group": "P6_3/mmc", "property": "the elastic constants, and the bulk, shear and Young's moduli, in HSE06+D3", "method": {"name": "small strains in HSE06, starting from the crystal as relaxed in HSE06+D3", "program": "dft", "run_in": "HSE06+D3", "as_run": ["The DFT code strained the relaxed crystal in HSE06+D3. Its stresses are corrected for a coarse k-mesh by runs of r²SCAN+rVV10. r²SCAN+rVV10 has next to no gap there, so a second coarse mesh checks that correction."], "in_general": "The crystal is relaxed in HSE06, with D3 dispersion if its ground state is in HSE06+D3 or has layers, chains or molecules, and strained slightly along each independent direction, in its magnetic order. Each cell's atoms are relaxed on a coarse k-mesh, and r²SCAN's change of stress on a fine one corrects for that, except in magnetic, correlated or nearly gapless insulators. The moduli are Hill's means at 0 K. The DFT code relaxes the crystal and each strained cell's atoms, and gives the stresses. Our own scripts combine them and fit the constants.", "caveats": ["Those differ slightly, which adds to the error of any difference between the runs, and can by itself fail a check."]}, "notes": ["The DFT code strained the relaxed crystal in HSE06+D3. Its stresses are corrected for a coarse k-mesh by runs of r²SCAN+rVV10. r²SCAN+rVV10 has next to no gap there, so a second coarse mesh checks that correction."], "structure": {"cell": {"a": 3.01, "c": 12.765}, "sites": [["Ti", "4f", "1/3", "2/3", 0.59], ["Ge", "2c", "1/3", "2/3", 0.25], ["C", "2a", 0, 0, 0]], "relaxed_in": "HSE06+D3", "starting_structure": "a calculated one from the Materials Project"}, "values": {"bulk_modulus_in_HSE06+D3_in_GPa": 194, "shear_modulus_in_HSE06+D3_in_GPa": 138, "Young's_modulus_in_HSE06+D3_in_GPa": 334}, "notes_on_the_results": {"notes": ["Elastic constants in GPa (atoms relaxed under strains of about 2%, x along a and y in the plane of a and b): C₁₁ = 356, C₁₂ = 96.9, C₁₃ = 120, C₃₃ = 362, C₄₄ = 160.", "A polycrystal, by Hill's mean: bulk modulus 194 GPa, shear modulus 138 GPa, Young's modulus 334 GPa, Poisson's ratio 0.21.", "With 243 k-points on the coarse mesh in place of 128, the bulk and shear moduli are 194 and 140 GPa, and single strains' stiffnesses move by up to 3%.", "Held at HSE06+D3's lattice and not its own, and with its atoms relaxed, r²SCAN+rVV10 gives a bulk modulus of 213 GPa and a shear modulus of 136 GPa."], "on_the_method": {"caveats": ["With 243 k-points on the coarse mesh in place of 128, the bulk and shear moduli are 194 and 140 GPa, and single strains' stiffnesses move by up to 3%."]}}, "run_times": {"this_calculation": ["r²SCAN+rVV10 relaxation in a fixed cell for the elastic constants, 5 runs (8 atoms, 2,904 k-points): from 15 s (3 steps) to 58 s (4 steps) on 16 vCPUs (AMD EPYC), summing to 2.8 min.", "HSE06+D3 relaxation in a fixed cell for the elastic constants, 4 runs (8 atoms, 128 k-points): from 34 s (4 steps) to 3.7 min (5 steps) on 16 vCPUs, summing to 6.4 min.", "r²SCAN+rVV10 single point for the elastic constants, 8 runs (8 atoms): from 5 s to 11 s (both of those: 243 k-points) on 4 vCPUs (AMD EPYC), summing to 67 s.", "r²SCAN+rVV10 single point for the elastic constants, 4 runs (8 atoms, 2,904 k-points): 9 to 36 s each on 16 vCPUs, summing to 68 s.", "HSE06+D3 single point for the elastic constants, 4 runs (8 atoms, 243 k-points): 26 s to 1.9 min each on 16 vCPUs, summing to 4.2 min.", "Together these used 3.9 vCPU-hours."]}}